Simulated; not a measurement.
{"material": "amorphous SiO₂/largely crystalline HfO₂ with an oxide layer of 75% Th and 25% Mg", "family": "dipole layers between amorphous silica and largely crystalline hafnia", "design": {"dopant": "Th", "codopant": "Mg", "share": 25}, "added_cations_1e14_per_cm2": {"Mg": 1.81, "Th": 5.44}, "method": "Learned potentials made this structure. NEP89 quenched the two films, and PET-MAD relaxed them, and then, with every mass set to 25 u, melted the middle of the stack at 5000 K, held it at 3200 K for 4.5 ps, cooled it to 1400 K in 9 ps and then to 100 K, and relaxed it. r²SCAN at 500 eV (PAW, Γ point, dipole correction) then relaxed it for up to 12 steps, towards 0.12 eV/Å. Atoms tagged 0 stayed where the potentials put them, and those tagged 2 moved as one body. The undoped stacks' and crystalline oxides' values were calculated beforehand in the DFT code, with the same PAW files. A threshold shift is the vacuum step of a blank, which is the same stack with a layer of HfO₂, less this stack's.", "check_against_measurements": "This method missed its check: for six elements, differences between mean shifts were 0.32 V off, where 0.25 was allowed and predicting no change gives 0.44. That supports a large change's direction, and not its size. The other quantities are unchecked. No measured shift was compared for Th.", "limits": "There is no silicon channel, gate metal or fixed charge, and the layer was put at the interface by hand. The potentials have no explicit long-range electrostatics. PET-MAD's energies favour large dipoles more than r²SCAN's do, so it probably exaggerates differences between layers. The slab's free faces can set its gap. The melt's height is fixed by an assumed volume for each oxide, which the added thickness mostly repeats.", "note": "This is one small glass. Its step scatters from glass to glass by 0.6 to 1.2 V, depending on the layer, so only the mean of many is a prediction. A state's shares are as the DFT code divides it among the atoms, and another division would give other shares.", "zero_of_the_shifts": "The blank only adds HfO₂ to HfO₂, which should shift nothing, yet its vacuum step lies 0.26 ± 0.05 V from that of the stack with no layer, for an unknown cause. So the zero of these shifts is unsure by about that much, and those from the blank were mostly more negative than the measured ones.", "threshold_shift_of_all_cells_V": {"mean": -0.426, "standard_error": 0.066, "cells": 126, "mean_from_the_stack_with_no_layer": -0.151}, "r2SCAN": {"vacuum_step_hafnia_less_silica_eV": -1.49, "slab_gap_eV": 4.173, "highest_filled_state_shares": {"O": 0.92, "Si": 0.02, "Hf": 0.01, "Th": 0.06, "Mg": 0.0}, "lowest_empty_state_shares": {"O": 0.41, "Si": 0.0, "Hf": 0.57, "Th": 0.01, "Mg": 0.01}, "threshold_shift_V": -0.003, "largest_force_left_eV_per_angstrom": 0.11, "dopants": {"Mg": {"effective_coordination_number": 4.31, "oxygen_bond_angstrom": 2.023, "share_of_its_oxygens_on_Si": 0.14, "share_of_its_oxygens_on_Hf": 1.0}, "Th": {"effective_coordination_number": 5.53, "oxygen_bond_angstrom": 2.32, "share_of_its_oxygens_on_Si": 0.44, "share_of_its_oxygens_on_Hf": 0.56}}, "Si_O_Si_bridges": 42, "oxygens_on_one_Si": 12, "O_O_bonds": 0}, "HSE06_on_that_structure": {"vacuum_step_hafnia_less_silica_eV": -1.641, "slab_gap_eV": 5.203}, "structure_from_the_learned_potentials": {"cell_angstrom": [10.5, 10.5, 29.0], "elements": "O Si Si O O Si Si O O Si O O Si O O O O O Si O O O O O O O O O Si O O Si O O O Si Si O O O Si O O O Si O O Si O O Si Si Si O Si O O O O Si O O Si Si Si O Si Si O O O O Hf Hf O Hf Hf O O O Hf Hf O O O O O O O O O O Hf O O O Hf Hf Hf O O O O O O Hf O Hf O O O O O O O O O Hf Hf Hf O O O Hf O O O Hf O O Hf Hf Hf O O Hf O O Hf O O Hf O Hf O O O Th Th Mg O Th O O O O O O Mg Th O O O Th Th O", "tags": "1000101111101001001100001010101011101111000010000101110001101010001001101211121122121222121222211212211122211212112222212111111212112122221111221111111111111111111111", "positions_angstrom": [[0.044, 0.173, 9.794], [2.773, 7.508, 5.997], [5.548, 6.995, 6.801], [3.584, 1.217, 7.742], [2.48, 1.329, 9.973], [3.217, 6.475, 8.508], [10.1, 5.235, 10.556], [1.071, 1.347, 12.125], [4.471, 10.217, 10.135], [5.13, 9.541, 11.496], [8.125, 2.511, 9.186], [2.497, 7.604, 7.597], [3.837, 1.357, 15.552], [8.548, 8.969, 5.839], [0.393, 4.509, 6.576], [5.555, 8.034, 11.158], [6.854, 7.806, 7.313], [10.115, 5.268, 8.939], [3.939, 1.06, 9.348], [4.312, 9.635, 12.892], [9.142, 8.653, 8.41], [6.147, 5.694, 6.04], [2.276, 0.732, 5.61], [8.913, 0.657, 7.377], [0.114, 2.597, 10.045], [10.33, 0.14, 5.232], [6.6, 10.318, 11.948], [8.212, 4.478, 7.283], [10.149, 8.128, 11.315], [4.796, 1.503, 5.46], [8.997, 4.158, 11.125], [2.027, 4.667, 6.53], [3.005, 6.525, 10.109], [9.582, 6.621, 11.215], [5.124, 2.109, 9.711], [0.05, 9.358, 8.83], [5.154, 3.723, 9.478], [2.666, 0.282, 15.135], [8.897, 9.188, 11.428], [5.376, 4.435, 13.98], [6.69, 4.342, 6.74], [7.545, 0.778, 5.116], [4.416, 7.71, 5.845], [2.776, 3.269, 6.12], [7.968, 10.464, 11.064], [5.593, 3.934, 7.883], [2.401, 5.958, 5.562], [9.656, 5.201, 7.392], [9.346, 6.672, 6.781], [8.645, 1.405, 11.466], [8.824, 0.057, 5.844], [0.988, 1.312, 10.517], [2.708, 5.074, 10.85], [0.585, 8.309, 9.983], [1.202, 10.078, 5.937], [2.55, 5.073, 8.018], [4.798, 6.534, 8.162], [1.112, 4.903, 11.028], [3.6, 4.037, 9.968], [6.364, 1.635, 5.873], [6.09, 4.563, 10.461], [6.475, 1.238, 7.455], [9.059, 2.668, 10.501], [3.366, 1.736, 6.227], [7.773, 1.135, 8.439], [0.888, 9.844, 7.528], [10.473, 8.934, 14.137], [8.456, 7.984, 7.105], [6.737, 3.186, 5.628], [7.36, 6.382, 13.406], [7.515, 10.484, 9.527], [1.851, 8.677, 5.344], [4.672, 8.984, 19.616], [4.597, 2.208, 23.458], [7.334, 7.197, 19.284], [9.54, 0.805, 17.734], [2.907, 6.078, 18.31], [2.846, 1.06, 23.882], [2.594, 2.299, 19.581], [4.202, 6.946, 13.869], [2.844, 10.126, 22.355], [6.349, 10.124, 22.353], [1.364, 4.706, 18.035], [4.597, 3.461, 21.876], [9.67, 6.642, 16.582], [6.349, 8.752, 23.823], [9.847, 8.751, 23.834], [8.108, 8.713, 21.872], [7.591, 2.071, 14.024], [2.844, 6.313, 23.883], [0.462, 8.328, 12.708], [4.597, 0.737, 22.067], [9.844, 4.871, 22.359], [8.096, 5.989, 22.063], [6.348, 1.06, 23.881], [4.535, 7.11, 19.035], [8.13, 8.906, 19.734], [4.596, 7.459, 23.455], [4.387, 3.349, 19.761], [1.088, 8.713, 21.872], [8.099, 3.463, 21.874], [9.821, 9.885, 20.274], [0.893, 10.28, 17.94], [5.376, 1.773, 19.335], [1.096, 0.74, 22.066], [2.843, 4.872, 22.361], [4.595, 5.986, 22.068], [1.108, 3.629, 19.763], [6.362, 4.389, 20.146], [6.348, 3.501, 23.829], [4.89, 9.799, 17.841], [8.099, 0.74, 22.063], [6.428, 9.817, 20.196], [9.809, 4.528, 20.296], [1.095, 3.462, 21.879], [2.842, 8.752, 23.823], [6.346, 6.311, 23.882], [8.099, 2.207, 23.457], [6.346, 4.873, 22.358], [6.342, 5.718, 18.397], [4.598, 8.712, 21.872], [2.776, 4.86, 20.234], [1.424, 7.584, 18.604], [7.81, 6.835, 15.235], [8.047, 4.497, 18.13], [7.897, 1.477, 18.843], [3.823, 1.628, 17.136], [8.098, 7.459, 23.454], [1.054, 8.56, 15.292], [9.842, 3.499, 23.833], [6.848, 3.582, 14.957], [6.017, 1.116, 17.571], [1.093, 7.46, 23.456], [2.928, 9.889, 20.066], [9.843, 6.307, 23.884], [9.847, 10.121, 22.357], [9.846, 1.056, 23.884], [1.094, 5.988, 22.068], [0.242, 8.237, 17.13], [1.059, 4.061, 14.886], [6.396, 8.524, 15.052], [8.222, 3.319, 19.703], [2.846, 3.502, 23.834], [1.096, 2.206, 23.461], [3.372, 2.632, 14.673], [10.163, 2.555, 18.745], [8.426, 4.76, 15.206], [7.52, 10.446, 14.441], [4.156, 8.763, 14.971], [1.102, 9.154, 19.867], [4.48, 4.658, 18.214], [5.694, 6.049, 12.111], [9.015, 8.414, 14.644], [3.073, 6.51, 16.391], [10.141, 1.958, 16.168], [10.098, 0.017, 14.094], [3.318, 5.081, 12.331], [6.23, 2.86, 16.634], [2.686, 0.695, 18.442], [1.048, 1.805, 14.262], [6.411, 6.151, 16.492], [7.787, 0.425, 16.573], [5.274, 0.588, 15.311], [10.054, 4.316, 16.677], [3.27, 4.988, 14.639], [9.085, 9.124, 17.897]]}, "structure_after_r2SCAN": {"cell_angstrom": [10.5, 10.5, 29.0], "elements": "O Si Si O O Si Si O O Si O O Si O O O O O Si O O O O O O O O O Si O O Si O O O Si Si O O O Si O O O Si O O Si O O Si Si Si O Si O O O O Si O O Si Si Si O Si Si O O O O Hf Hf O Hf Hf O O O Hf Hf O O O O O O O O O O Hf O O O Hf Hf Hf O O O O O O Hf O Hf O O O O O O O O O Hf Hf Hf O O O Hf O O O Hf O O Hf Hf Hf O O Hf O O Hf O O Hf O Hf O O O Th Th Mg O Th O O O O O O Mg Th O O O Th Th O", "tags": "1000101111101001001100001010101011101111000010000101110001101010001001101211121122121222121222211212211122211212112222212111111212112122221111221111111111111111111111", "positions_angstrom": [[0.076, 0.148, 9.816], [2.773, 7.508, 5.997], [5.548, 6.995, 6.801], [3.584, 1.217, 7.742], [2.506, 1.341, 9.961], [3.217, 6.475, 8.508], [10.147, 5.205, 10.554], [1.089, 1.441, 12.079], [4.499, 10.223, 10.114], [5.163, 9.557, 11.473], [8.109, 2.51, 9.188], [2.497, 7.604, 7.597], [4.03, 1.423, 15.488], [8.548, 8.969, 5.839], [0.393, 4.509, 6.576], [5.605, 8.064, 11.11], [6.854, 7.806, 7.313], [10.115, 5.268, 8.939], [3.964, 1.068, 9.341], [4.348, 9.666, 12.859], [9.142, 8.653, 8.41], [6.147, 5.694, 6.04], [2.276, 0.732, 5.61], [8.913, 0.657, 7.377], [0.116, 2.574, 9.937], [10.33, 0.14, 5.232], [6.641, 10.329, 11.924], [8.212, 4.478, 7.283], [10.206, 8.116, 11.286], [4.796, 1.503, 5.46], [9.065, 4.114, 11.14], [2.027, 4.667, 6.53], [3.005, 6.532, 10.109], [9.682, 6.593, 11.246], [5.149, 2.113, 9.709], [0.05, 9.358, 8.83], [5.195, 3.726, 9.48], [2.852, 0.335, 15.146], [8.92, 9.146, 11.405], [5.499, 4.506, 13.916], [6.69, 4.342, 6.74], [7.545, 0.778, 5.116], [4.416, 7.71, 5.845], [2.776, 3.269, 6.12], [7.999, 10.426, 11.021], [5.593, 3.934, 7.883], [2.401, 5.958, 5.562], [9.656, 5.201, 7.392], [9.346, 6.672, 6.781], [8.691, 1.36, 11.421], [8.824, 0.057, 5.844], [1.01, 1.331, 10.48], [2.747, 5.072, 10.845], [0.605, 8.276, 9.932], [1.202, 10.078, 5.937], [2.55, 5.073, 8.018], [4.798, 6.534, 8.162], [1.16, 4.838, 10.994], [3.646, 4.056, 9.957], [6.364, 1.635, 5.873], [6.152, 4.562, 10.44], [6.475, 1.238, 7.455], [9.086, 2.644, 10.473], [3.366, 1.736, 6.227], [7.773, 1.135, 8.439], [0.888, 9.844, 7.528], [10.636, 9.003, 14.065], [8.456, 7.984, 7.105], [6.737, 3.186, 5.628], [7.469, 6.447, 13.335], [7.53, 10.455, 9.496], [1.851, 8.677, 5.344], [4.898, 9.067, 19.508], [4.829, 2.292, 23.345], [7.539, 7.299, 19.175], [9.754, 0.89, 17.647], [3.112, 6.171, 18.239], [3.078, 1.144, 23.769], [2.824, 2.381, 19.491], [4.325, 6.978, 13.811], [3.076, 10.21, 22.242], [6.581, 10.208, 22.24], [1.608, 4.762, 17.909], [4.828, 3.545, 21.763], [9.882, 6.741, 16.511], [6.581, 8.835, 23.71], [10.079, 8.834, 23.721], [8.34, 8.797, 21.758], [7.755, 2.184, 13.953], [3.076, 6.396, 23.77], [0.586, 8.398, 12.623], [4.829, 0.82, 21.954], [10.076, 4.954, 22.246], [8.328, 6.073, 21.95], [6.58, 1.143, 23.768], [4.748, 7.193, 18.948], [8.35, 8.996, 19.624], [4.828, 7.543, 23.342], [4.61, 3.436, 19.643], [1.32, 8.797, 21.758], [8.331, 3.547, 21.761], [10.052, 9.985, 20.16], [1.124, 10.355, 17.832], [5.617, 1.879, 19.232], [1.328, 0.824, 21.953], [3.075, 4.956, 22.248], [4.827, 6.07, 21.955], [1.336, 3.703, 19.647], [6.578, 4.488, 20.047], [6.58, 3.585, 23.716], [5.081, 9.887, 17.738], [8.33, 0.824, 21.95], [6.65, 9.909, 20.081], [10.042, 4.636, 20.181], [1.327, 3.546, 21.766], [3.074, 8.836, 23.71], [6.578, 6.395, 23.769], [8.33, 2.29, 23.344], [6.578, 4.957, 22.245], [6.543, 5.806, 18.305], [4.829, 8.795, 21.758], [2.995, 4.961, 20.127], [1.629, 7.657, 18.542], [7.955, 6.945, 15.125], [8.248, 4.589, 18.038], [8.11, 1.563, 18.739], [4.055, 1.744, 17.062], [8.33, 7.543, 23.341], [1.238, 8.613, 15.191], [10.074, 3.583, 23.72], [7.021, 3.707, 14.858], [6.256, 1.212, 17.471], [1.325, 7.544, 23.343], [3.161, 9.976, 19.964], [10.075, 6.391, 23.771], [10.079, 10.205, 22.244], [10.078, 1.14, 23.771], [1.326, 6.071, 21.955], [0.472, 8.325, 17.056], [1.234, 4.158, 14.825], [6.566, 8.618, 14.966], [8.454, 3.412, 19.603], [3.078, 3.585, 23.721], [1.327, 2.29, 23.348], [3.527, 2.686, 14.61], [10.37, 2.618, 18.702], [8.605, 4.869, 15.117], [7.692, 10.544, 14.343], [4.299, 8.795, 14.957], [1.332, 9.248, 19.762], [4.682, 4.746, 18.091], [5.747, 6.083, 12.078], [9.179, 8.472, 14.527], [3.249, 6.689, 16.33], [10.348, 2.077, 16.106], [10.275, 0.085, 14.064], [3.36, 5.087, 12.323], [6.449, 2.955, 16.538], [2.914, 0.775, 18.343], [1.221, 1.875, 14.224], [6.578, 6.226, 16.405], [8.007, 0.497, 16.479], [5.461, 0.666, 15.217], [10.228, 4.455, 16.583], [3.407, 5.052, 14.633], [9.307, 9.205, 17.793]]}, "run_times": ["melt and quench of 2 cells with the learned potential PET-MAD, 64 runs (166 atoms): 3,061 to 6,061 s each on 4 vCPUs (AMD EPYC, Intel Xeon).", "r²SCAN relaxation, 127 runs (166 atoms): 162 to 914 s each on 16 vCPUs (AMD EPYC, Intel Xeon).", "HSE06 single point, 4 runs (166 atoms): 492 to 948 s each on 16 vCPUs (AMD EPYC, Intel Xeon)."]}